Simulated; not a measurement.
{"formula": "MgInSn4", "space_group": "P2_1/c", "property": "relaxed structure and formation energy", "method": {"name": "r²SCAN", "program": "dft", "known_error": "On alloys and other crystals with few anions or none in our tests, it missed measured formation enthalpies by 0.05 eV per atom and volumes by 1.5% on average. Its competing phases and elements may have used any of our builds. Put on one zero, their energies agreed within 0.13 meV per atom in nine of ten, but about one magnetic run in fifty ended in another state."}, "notes": ["The values with spin–orbit coupling rest on a further run, with no atom moved. All the others leave it out.", "The hull is built from a list of measured and predicted phases of these elements, in the same method. Most of those were relaxed by a learned potential and then loosely by DFT, which in a few left the potential's cell as it was.", "The states at the Fermi level are averaged over about 0.1 eV.", "A label such as Sn1 counts that element's sites, in the structure's order.", "The formation energy is relative to hcp Mg, tetragonal In and grey Sn.", "Our list of phases has no other structure of this formula, so none was compared.", "r²SCAN puts grey tin, the reference for Sn, about 0.1 eV per atom too far below white tin, the metal (against the real difference in Mehl et al., arXiv:2010.07168). So a metal's formation energy can be about 0.1 eV too high for each Sn atom, as our fit to measured intermetallics also finds, with a wide scatter. That changes its energy above the hull only where elemental Sn is a competing phase."], "values": {"formation_energy_eV_per_atom": 0.112, "energy_above_hull_meV_per_atom": 177, "cohesive_energy_eV_per_atom": 2.75, "band_gap_eV": 0.0, "states_at_fermi_level_per_eV_per_atom": 0.46, "unenhanced_sommerfeld_coefficient_mJ_per_K2_per_mol_of_atoms": 1.07, "density_g_per_cm3": 6.41, "volume_Å3_per_atom": 26.5, "magnetic_order": "none", "formation_energy_with_spin_orbit_eV_per_atom": 0.115, "band_gap_with_spin_orbit_eV": 0.0, "states_at_fermi_level_with_spin_orbit_per_eV_per_atom": 0.46, "dimensions_of_bonding": 3, "is_polar": false, "nearest_neighbours_Å": {"Mg–Sn": 3.08, "In–Sn": 3.15, "Sn–Sn": 3.15}, "neighbours": {"Mg": "8 Sn at 3.08 to 3.42 Å and 2 In at 3.20 Å [2 more Sn at 4.10 Å]", "In": "8 Sn at 3.15 to 3.37 Å and 2 Mg at 3.20 Å", "Sn1": "3 Mg (1 at 3.08, 1 at 3.19 and 1 at 3.42 Å), 5 Sn at 3.15 to 3.29 Å and 1 In at 3.32 Å", "Sn2": "5 Sn at 3.15 to 3.28 Å, 3 In (1 at 3.15, 1 at 3.17 and 1 at 3.37 Å) and 1 Mg at 3.35 Å"}, "lowest_mixture_of_other_formulas": [{"formula": "Sn", "share_of_atoms": 0.583}, {"formula": "Mg2Sn", "space_group": "Fm-3m", "share_of_atoms": 0.25, "formation_energy_eV_per_atom": -0.26, "structure_is_from": "the Materials Project"}, {"formula": "In", "share_of_atoms": 0.167}], "energy_above_that_mixture_meV_per_atom": 177}, "structure": {"cell": {"a": 6.391, "b": 9.174, "c": 5.686, "beta": 107.43}, "sites": [["Mg", "2a", 0, 0, 0], ["In", "2b", 0.5, 0, 0], ["Sn", "4e", 0.0965, 0.1594, 0.5672], ["Sn", "4e", 0.3994, 0.661, 0.9439]], "relaxed_in": "r²SCAN", "before_relaxation": {"source": "a calculated one from the Alexandria database", "space_group": "P2_1/c", "cell": {"a": 6.509, "b": 9.107, "c": 5.813, "beta": 111.37}, "sites": [["Mg", "2a", 0, 0, 0], ["In", "2b", 0.5, 0, 0], ["Sn", "4e", 0.1115, 0.1624, 0.5377], ["Sn", "4e", 0.3824, 0.6611, 0.941]]}}, "notes_on_the_results": {"notes": ["DFT reaches this structure both by itself and after a learned potential has taken the relaxation's first steps. No distortion of lower symmetry was looked for, except any that an order of spins or orbitals brings, so the crystal may be unstable against one.", "No moments survive from a start with parallel spins."]}, "run_times": {"relaxation_and_ground_state": ["The learned potential PET-MAD, first guess at the structure, which DFT may not use (12 atoms): 17 s on 4 vCPUs (Intel Xeon).", "r²SCAN single point, 3 runs (12 atoms): from 23 s (96 k-points, light settings) to 33 s (32 k-points, spin-polarised) on 4 vCPUs (Intel Xeon), summing to 80 s.", "r²SCAN single point, 2 runs (12 atoms): 14 s (96 k-points, spin-polarised, light settings) and 20 s (288 k-points) on 16 vCPUs (Intel Xeon).", "r²SCAN relaxation, 4 runs (12 atoms): from 21 s (48 k-points, 6 steps) to 73 s (126 k-points, 17 steps) on 16 vCPUs (Intel Xeon), summing to 3.6 min.", "r²SCAN single point with band energies (12 atoms, 144 k-points, bands at 217 k-points): 22 s on 16 vCPUs (Intel Xeon).", "r²SCAN single point with density of states (12 atoms, 60 k-points, 480-point k-mesh for the density of states): 13 s on 16 vCPUs (Intel Xeon).", "r²SCAN+SOC single point with density of states (12 atoms, 60 k-points, 480-point k-mesh for the density of states): 63 s on 16 vCPUs (Intel Xeon).", "Together these used 1.7 vCPU-hours."]}}